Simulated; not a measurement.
{"formula": "Sc5IrZn4", "space_group": "P4/mmm", "property": "electric field gradients and quadrupole couplings", "method": {"name": "r²SCAN", "program": "dft", "known_error": "These runs use's own PAW data, which differ from the ground state's."}, "notes": ["The gradients are for atoms at rest. Vzz is the tensor's principal value of largest size. A coupling is the size of eQVzz/h, for the isotope's tabulated quadrupole moment Q (Stone, IAEA, INDC(NDS)-0833, 2021). A site's number counts its element's sites in the structure's order.", "Spin–orbit coupling is left out, which can move the gradients at and beside Ir. In our tests it moved some heavy elements' by next to nothing, and Bi's in Bi₂Se₃ by over half."], "caution": "Some of these results are doubtful; see the notes after them.", "values": {"sites": {"Sc1": {"Vzz_1e21_V_per_m2": 0.02}, "Sc2": {"Vzz_1e21_V_per_m2": -0.19, "asymmetry": 0.0, "isotope": "45Sc", "quadrupole_coupling_size_MHz": 1.02, "highest_NQR_line_MHz": 0.22}, "Sc3": {"Vzz_1e21_V_per_m2": 0.13, "asymmetry": 0.0, "isotope": "45Sc", "quadrupole_coupling_size_MHz": 0.673, "highest_NQR_line_MHz": 0.144}, "Ir": {"Vzz_1e21_V_per_m2": -7.48, "asymmetry": 0.0, "Vzz_axis": "along c", "isotope": "191Ir", "quadrupole_coupling_size_MHz": 148, "highest_NQR_line_MHz": 73.8}, "Zn1": {"Vzz_1e21_V_per_m2": -0.09, "asymmetry": 0.0, "isotope": "67Zn", "quadrupole_coupling_size_MHz": 0.265, "highest_NQR_line_MHz": 0.08}, "Zn2": {"Vzz_1e21_V_per_m2": 0.77, "asymmetry": 0.0, "isotope": "67Zn", "quadrupole_coupling_size_MHz": 2.27, "highest_NQR_line_MHz": 0.68}}}, "structure": {"cell": {"a": 3.292, "c": 16.649}, "sites": [["Sc", "1a", 0, 0, 0], ["Sc", "2g", 0, 0, 0.2028], ["Sc", "2g", 0, 0, 0.4061], ["Ir", "1d", 0.5, 0.5, 0.5], ["Zn", "2h", 0.5, 0.5, 0.1012], ["Zn", "2h", 0.5, 0.5, 0.303]], "relaxed_in": "r²SCAN", "starting_structure": "a calculated one from the Alexandria database"}, "ground_state": {"method": "r²SCAN", "program": "dft", "energy_above_hull_meV_per_atom": 19, "magnetic_order": "none"}, "notes_on_the_results": {"notes": ["By Löwdin's projections in the DFT code, Ir's d orbitals hold 8.15 electrons, and dxy + dx²−y² − (dxz + dyz)/2 − dz² is −0.03, with z along the axis of Vzz. These counts move charge from anions to cations, so they compare only between sites with like neighbours, and to about 0.03 electron. A positive imbalance makes Vzz more positive, but uneven p orbitals, which aren't counted, often outweigh it.", "The gradient at Ir is less sure than the known error says.", "At Sc1, Sc2, Sc3, Zn1 and Zn2, a coarser mesh of k-points may change the gradient by up to a quarter, or by 0.04 × 10²¹ V/m² where it is small.", "At Sc1 the asymmetry comes out as 0.00, and 45Sc's coupling and highest NQR line as 0.1 and 0.021 MHz. Only Vzz is given as a value, and it shows only that the gradient is near zero, since in a metal so small a one may be mostly the k-mesh's noise."]}, "run_times": {"this_property": ["r²SCAN single point with electric field gradients (10 atoms, 2,166 k-points): 78 s on 4 vCPUs (Intel Xeon).", "r²SCAN single point with electric field gradients on a coarser k-mesh as a check (10 atoms, 1,024 k-points): 58 s on 4 vCPUs (Intel Xeon).", "r²SCAN single point (10 atoms, 484 k-points): 31 s on 4 vCPUs (AMD EPYC).", "Together these used 11 vCPU-minutes."]}}